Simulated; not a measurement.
{"formula": "La4GaGe3", "space_group": "Pmm2", "property": "altermagnetism and spin splitting", "method": {"name": "r²SCAN", "program": "dft", "known_error": "Its classing of a given order agreed with a second analysis for all 137 antiferromagnets in our tests, so it is as sure as the calculated order and structure."}, "notes": ["The remaining notes are on the crystal's structure and ground state.", "r²SCAN can give a metal moments that are too large, or that the real one lacks, and can choose the wrong order."], "structure": {"cell": {"a": 4.163, "b": 4.573, "c": 11.476}, "sites": [["La", "1a", 0, 0, 0], ["La", "1b", 0, 0.5, 0.4996], ["La", "1c", 0.5, 0, 0.2822], ["La", "1d", 0.5, 0.5, 0.7816], ["Ga", "1a", 0, 0, 0.7104], ["Ge", "1b", 0, 0.5, 0.2148], ["Ge", "1c", 0.5, 0, 0.5695], ["Ge", "1d", 0.5, 0.5, 0.0674]], "relaxed_in": "r²SCAN", "starting_structure": "a calculated one from the Alexandria database"}, "values": {"is_altermagnet": false, "largest_spin_moment_within_a_sphere_μB": 0.18}, "ground_state": {"method": "r²SCAN", "program": "dft", "energy_above_hull_meV_per_atom": 40, "magnetic_order": "antiferromagnetic"}, "notes_on_the_results": {"notes": ["In the calculated order, spins are opposed in all of the La1–La3 pairs at 3.85 Å and in none of the La2–La3 pairs at 3.97 Å. An element's sites are numbered as they come in the structure. The real crystal's pattern can be another.", "It isn't an altermagnet, since a translation takes one spin's atoms to the other's, which makes the two spins' bands the same at every k-point. None of the orders that were searched is one."]}}